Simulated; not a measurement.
{"series": "Rh in the voids of amorphous equal alloys of Ru", "what_changes": "the other metal", "about": "These values are gathered from the members' own records, and the series may have further members that aren't given here. A pair of members is compared in the methods that have both. The methods disagree on it if two put it in opposite orders, each by more than any stated margin, and it's otherwise too close to tell if one is within that margin. Signs are counted likewise. A percentage is null where the mean size is within the margin. Agreement between methods doesn't show that they're right.", "quantities": [{"quantity": "the mean solution energy of an extra atom that was put into a void, against its element, in eV", "methods_and_checks": ["Plane-wave PAW DFT, on paths that a learned potential proposed, in cells of 100 to 120 atoms that learned potentials quenched. The other methods are single points on them, and PBEsol's and RPBE's are scaled to their own volumes. This missed its check. In 16 scored cases in glasses of metals alone, the main method's mean barrier was on average 48% from the measured activation energy of diffusion (Hahn et al., 1987; Dörner and Mehrer, 1991; Sharma et al., 1994; Faupel et al., 2003; Rigoni et al., 2024), and too low in all, where our mark was 20%. So these single hops' barriers and rates shouldn't be taken for those of long-range diffusion. Changes between guests in one glass were off by a mean of 0.18 eV, or 65% of their measured size, and 8 of the 8 over 0.3 eV had the right sign. Ag's mean barrier in CuZr was 32% over a doubtful measurement that we had set aside beforehand. No solution energy was checked. Sites differ, so in nitrides and carbides a case's mean solution energy has a standard error of about 0.24 eV (34% of its typical size), and its mean barrier one of 0.23 eV (18%). In other hosts those are 0.16 eV (26%) and 0.18 eV (16%)."], "members": [{"member": "amorphous Ru₅₀Ti₅₀", "note": "In 1 of 6 places it took a host atom's site.", "RPBE": -0.8}, {"member": "amorphous Ru₅₀Zr₅₀", "note": "In 2 of 6 places it took a host atom's site.", "r²SCAN": -0.73, "PBEsol": -0.75, "RPBE": -0.72}, {"member": "amorphous Ru₅₀Ta₅₀", "note": "In 2 of 6 places it took a host atom's site. Its record has doubts on 1 of 6 places.", "r²SCAN": -0.32, "PBEsol": -0.28, "RPBE": -0.31}]}, {"quantity": "the mean barrier of the lowest single hop that was found from where it came to rest, in eV", "methods_and_checks": ["Plane-wave PAW DFT, on paths that a learned potential proposed, in cells of 100 to 120 atoms that learned potentials quenched. The other methods are single points on them, and PBEsol's and RPBE's are scaled to their own volumes. This missed its check. In 16 scored cases in glasses of metals alone, the main method's mean barrier was on average 48% from the measured activation energy of diffusion (Hahn et al., 1987; Dörner and Mehrer, 1991; Sharma et al., 1994; Faupel et al., 2003; Rigoni et al., 2024), and too low in all, where our mark was 20%. So these single hops' barriers and rates shouldn't be taken for those of long-range diffusion. Changes between guests in one glass were off by a mean of 0.18 eV, or 65% of their measured size, and 8 of the 8 over 0.3 eV had the right sign. Ag's mean barrier in CuZr was 32% over a doubtful measurement that we had set aside beforehand. No solution energy was checked. Sites differ, so in nitrides and carbides a case's mean solution energy has a standard error of about 0.24 eV (34% of its typical size), and its mean barrier one of 0.23 eV (18%). In other hosts those are 0.16 eV (26%) and 0.18 eV (16%)."], "members": [{"member": "amorphous Ru₅₀Ti₅₀", "note": "In 1 of 6 places it took a host atom's site.", "r²SCAN": 1.1, "PBEsol": 1.15, "RPBE": 1.04}, {"member": "amorphous Ru₅₀Zr₅₀", "note": "In 2 of 6 places it took a host atom's site.", "r²SCAN": 0.91, "PBEsol": 0.95}, {"member": "amorphous Ru₅₀Ta₅₀", "note": "In 2 of 6 places it took a host atom's site. Its record has doubts on 1 of 6 places.", "r²SCAN": 1.23, "PBEsol": 1.24, "RPBE": 1.16}]}, {"quantity": "the mean energy at that hop's top, against the guest's element, in eV", "methods_and_checks": ["Plane-wave PAW DFT, on paths that a learned potential proposed, in cells of 100 to 120 atoms that learned potentials quenched. The other methods are single points on them, and PBEsol's and RPBE's are scaled to their own volumes. This missed its check. In 16 scored cases in glasses of metals alone, the main method's mean barrier was on average 48% from the measured activation energy of diffusion (Hahn et al., 1987; Dörner and Mehrer, 1991; Sharma et al., 1994; Faupel et al., 2003; Rigoni et al., 2024), and too low in all, where our mark was 20%. So these single hops' barriers and rates shouldn't be taken for those of long-range diffusion. Changes between guests in one glass were off by a mean of 0.18 eV, or 65% of their measured size, and 8 of the 8 over 0.3 eV had the right sign. Ag's mean barrier in CuZr was 32% over a doubtful measurement that we had set aside beforehand. No solution energy was checked. Sites differ, so in nitrides and carbides a case's mean solution energy has a standard error of about 0.24 eV (34% of its typical size), and its mean barrier one of 0.23 eV (18%). In other hosts those are 0.16 eV (26%) and 0.18 eV (16%)."], "members": [{"member": "amorphous Ru₅₀Ti₅₀", "note": "In 1 of 6 places it took a host atom's site.", "r²SCAN": 0.26, "PBEsol": 0.3, "RPBE": 0.24}, {"member": "amorphous Ru₅₀Zr₅₀", "note": "In 2 of 6 places it took a host atom's site.", "r²SCAN": 0.18, "PBEsol": 0.2, "RPBE": 0.12}, {"member": "amorphous Ru₅₀Ta₅₀", "note": "In 2 of 6 places it took a host atom's site. Its record has doubts on 1 of 6 places.", "r²SCAN": 0.91, "PBEsol": 0.96}]}]}